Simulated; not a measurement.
{"material": "amorphous SiO₂/largely crystalline HfO₂ with an oxide layer of 75% Sn and 25% Lu", "family": "dipole layers between amorphous silica and largely crystalline hafnia", "design": {"dopant": "Lu", "codopant": "Sn", "share": 75}, "added_cations_1e14_per_cm2": {"Lu": 1.81, "Sn": 5.44}, "method": "Learned potentials made this structure. NEP89 quenched the two films, and PET-MAD relaxed them, and then, with every mass set to 25 u, melted the middle of the stack at 5000 K, held it at 3200 K for 4.5 ps, cooled it to 1400 K in 9 ps and then to 100 K, and relaxed it. r²SCAN at 500 eV (PAW, Γ point, dipole correction) then relaxed it for up to 12 steps, towards 0.12 eV/Å. Atoms tagged 0 stayed where the potentials put them, and those tagged 2 moved as one body. The undoped stacks' and crystalline oxides' values were calculated beforehand in the DFT code, with the same PAW files. A threshold shift is the vacuum step of a blank, which is the same stack with a layer of HfO₂, less this stack's.", "check_against_measurements": "This method missed its check: for six elements, differences between mean shifts were 0.32 V off, where 0.25 was allowed and predicting no change gives 0.44. That supports a large change's direction, and not its size. The other quantities are unchecked. No measured shift was compared for Lu. No measured shift was compared for Sn.", "limits": "There is no silicon channel, gate metal or fixed charge, and the layer was put at the interface by hand. The potentials have no explicit long-range electrostatics. PET-MAD's energies favour large dipoles more than r²SCAN's do, so it probably exaggerates differences between layers. The slab's free faces can set its gap. The melt's height is fixed by an assumed volume for each oxide, which the added thickness mostly repeats.", "note": "This is one small glass. Its step scatters from glass to glass by 0.6 to 1.2 V, depending on the layer, so only the mean of many is a prediction. A state's shares are as the DFT code divides it among the atoms, and another division would give other shares.", "zero_of_the_shifts": "The blank only adds HfO₂ to HfO₂, which should shift nothing, yet its vacuum step lies 0.26 ± 0.05 V from that of the stack with no layer, for an unknown cause. So the zero of these shifts is unsure by about that much, and those from the blank were mostly more negative than the measured ones. This layer's mean shift is negative from the blank and positive from the stack with no layer, so the calculation doesn't show which way it moves a threshold.", "threshold_shift_of_all_cells_V": {"mean": -0.09, "standard_error": 0.071, "cells": 122, "mean_from_the_stack_with_no_layer": 0.162}, "r2SCAN": {"vacuum_step_hafnia_less_silica_eV": -2.289, "slab_gap_eV": 2.657, "highest_filled_state_shares": {"O": 0.94, "Si": 0.04, "Hf": 0.0, "Sn": 0.0, "Lu": 0.03}, "lowest_empty_state_shares": {"O": 0.59, "Si": 0.04, "Hf": 0.06, "Sn": 0.3, "Lu": 0.01}, "threshold_shift_V": 1.013, "largest_force_left_eV_per_angstrom": 0.108, "dopants": {"Lu": {"effective_coordination_number": 4.55, "oxygen_bond_angstrom": 2.171, "share_of_its_oxygens_on_Si": 0.8, "share_of_its_oxygens_on_Hf": 0.3}, "Sn": {"effective_coordination_number": 5.36, "oxygen_bond_angstrom": 2.05, "share_of_its_oxygens_on_Si": 0.43, "share_of_its_oxygens_on_Hf": 0.64}}, "Si_O_Si_bridges": 39, "oxygens_on_one_Si": 18, "O_O_bonds": 0}, "structure_from_the_learned_potentials": {"cell_angstrom": [10.5, 10.5, 29.0], "elements": "O O O O O O Si O Si Si Si O O O O O Si Si Si O O O O O O Si Si Si O O O Si O O O O Si O O O O Si O O O O Si Si O O Si Si O O Si O O O O O Si Si Si Si O O O Si O O O Si O O Hf O O Hf Hf Hf O O O Hf O O O O Hf O O O Hf O O Hf O O O O Hf O Hf O O Hf O O O O O O Hf Hf Hf O Hf Hf O O O Hf Hf O Hf O O O Hf O Hf O O O O O O O O Hf Hf O O Hf O Sn Lu Lu Sn O O Sn O Sn O O O O O O O O O Sn Sn O O", "tags": "01000110010010111010110110011101111010000110111101110000110000011010101022221112112112212212212122211122122221112211111112221112121121212122221111111111111111111111111", "positions_angstrom": [[2.609, 7.785, 8.094], [6.144, 7.685, 14.807], [5.663, 5.964, 8.311], [4.306, 8.141, 6.146], [8.296, 1.01, 5.983], [7.593, 2.809, 13.759], [9.373, 2.558, 10.994], [8.242, 5.737, 7.306], [5.286, 4.387, 8.245], [9.143, 2.237, 13.925], [10.488, 8.053, 6.26], [6.395, 3.799, 7.236], [5.287, 0.056, 14.986], [2.153, 3.563, 5.526], [5.083, 3.714, 9.712], [1.135, 9.715, 9.394], [3.626, 3.73, 10.64], [8.825, 5.439, 5.82], [1.248, 8.154, 8.94], [3.838, 4.085, 7.583], [5.26, 0.777, 10.314], [4.214, 4.578, 11.833], [0.274, 1.742, 5.816], [9.826, 3.153, 15.064], [1.798, 2.112, 18.333], [6.728, 1.001, 6.313], [0.624, 3.317, 6.06], [3.773, 0.07, 15.598], [9.157, 8.424, 11.12], [9.787, 1.035, 10.486], [6.477, 1.127, 7.941], [5.964, 0.048, 9.093], [7.856, 3.055, 10.966], [7.099, 9.573, 9.794], [3.323, 2.208, 11.137], [6.797, 8.0, 7.33], [1.066, 3.357, 9.144], [1.538, 8.068, 5.742], [9.853, 0.628, 8.01], [2.889, 5.972, 6.071], [6.051, 10.086, 5.889], [0.066, 7.698, 11.569], [1.43, 1.772, 9.113], [4.785, 4.361, 5.166], [5.377, 1.827, 12.732], [2.332, 4.179, 9.762], [7.626, 8.278, 10.636], [0.314, 0.611, 9.303], [9.567, 6.902, 5.522], [10.3, 3.586, 10.124], [9.109, 9.93, 15.483], [5.772, 7.373, 13.17], [9.976, 4.324, 5.49], [4.895, 9.647, 8.211], [7.15, 6.618, 8.123], [6.222, 2.207, 5.329], [0.953, 8.879, 12.283], [0.962, 7.262, 10.256], [7.487, 4.775, 5.057], [0.604, 3.731, 7.614], [3.409, 4.463, 6.049], [5.507, 8.925, 6.892], [6.265, 3.812, 5.615], [4.374, 1.084, 11.641], [6.141, 5.759, 13.355], [0.049, 7.833, 7.912], [9.904, 2.488, 12.552], [2.859, 7.511, 6.511], [7.608, 6.984, 9.637], [9.984, 9.557, 5.911], [9.233, 8.465, 14.882], [9.77, 0.587, 6.404], [8.876, 3.692, 21.929], [1.883, 8.943, 21.936], [7.126, 10.356, 22.414], [3.626, 1.297, 23.943], [9.238, 2.312, 17.96], [7.212, 1.102, 18.178], [1.87, 3.536, 19.833], [5.378, 2.444, 23.517], [1.881, 4.973, 18.341], [5.382, 4.94, 18.402], [3.631, 8.988, 23.894], [0.157, 0.886, 18.604], [4.002, 6.066, 16.327], [1.879, 6.221, 22.126], [7.129, 6.547, 23.938], [7.202, 2.328, 16.462], [7.127, 5.106, 22.413], [1.878, 3.693, 21.932], [0.104, 2.265, 20.154], [5.381, 3.69, 21.93], [3.627, 10.356, 22.418], [3.666, 7.614, 19.557], [8.877, 8.941, 21.932], [7.16, 6.106, 18.611], [0.129, 6.547, 23.941], [5.376, 0.969, 22.129], [7.128, 1.298, 23.939], [8.838, 10.342, 18.624], [0.063, 6.112, 18.424], [1.588, 7.505, 17.819], [8.877, 2.444, 23.514], [3.629, 3.739, 23.888], [2.449, 10.313, 14.691], [1.88, 7.692, 23.518], [1.878, 0.971, 22.128], [0.127, 1.299, 23.941], [3.63, 6.545, 23.939], [7.275, 2.327, 19.814], [10.149, 5.53, 16.419], [3.621, 4.876, 20.241], [0.128, 10.358, 22.417], [3.628, 5.106, 22.412], [8.837, 8.734, 19.827], [0.191, 7.574, 19.964], [5.369, 3.49, 19.845], [3.623, 6.005, 18.292], [7.128, 4.843, 20.3], [0.277, 10.089, 20.237], [5.692, 10.087, 18.057], [5.379, 7.693, 23.514], [1.878, 2.444, 23.516], [0.127, 8.989, 23.892], [5.488, 8.823, 19.744], [3.698, 10.115, 20.134], [0.107, 4.866, 20.213], [8.878, 0.968, 22.126], [1.879, 8.68, 19.783], [5.376, 8.941, 21.93], [6.076, 2.013, 14.781], [7.04, 10.064, 20.307], [5.379, 6.218, 22.124], [5.331, 2.027, 18.421], [7.125, 8.99, 23.889], [3.576, 2.399, 20.134], [7.128, 3.74, 23.89], [5.831, 7.539, 17.849], [0.125, 3.74, 23.888], [0.128, 5.108, 22.414], [8.878, 7.693, 23.517], [8.879, 6.22, 22.127], [7.071, 7.542, 20.082], [8.959, 3.408, 19.905], [9.031, 0.674, 14.412], [3.563, 1.054, 18.579], [10.294, 6.738, 14.619], [6.222, 3.803, 12.064], [8.784, 3.884, 16.547], [1.919, 10.062, 18.184], [3.619, 1.317, 16.546], [5.579, 5.485, 15.352], [4.189, 7.65, 13.075], [5.957, 8.918, 16.378], [1.636, 7.794, 14.791], [5.107, 3.635, 14.859], [10.305, 6.484, 12.58], [3.677, 10.273, 12.205], [6.662, 8.01, 11.971], [7.666, 10.042, 16.309], [7.279, 5.335, 16.4], [10.452, 10.16, 16.478], [8.838, 7.347, 18.273], [1.652, 8.957, 16.406], [2.656, 8.895, 13.184], [3.804, 9.112, 16.392], [8.801, 4.775, 18.407]]}, "structure_after_r2SCAN": {"cell_angstrom": [10.5, 10.5, 29.0], "elements": "O O O O O O Si O Si Si Si O O O O O Si Si Si O O O O O O Si Si Si O O O Si O O O O Si O O O O Si O O O O Si Si O O Si Si O O Si O O O O O Si Si Si Si O O O Si O O O Si O O Hf O O Hf Hf Hf O O O Hf O O O O Hf O O O Hf O O Hf O O O O Hf O Hf O O Hf O O O O O O Hf Hf Hf O Hf Hf O O O Hf Hf O Hf O O O Hf O Hf O O O O O O O O Hf Hf O O Hf O Sn Lu Lu Sn O O Sn O Sn O O O O O O O O O Sn Sn O O", "tags": "01000110010010111010110110011101111010000110111101110000110000011010101022221112112112212212212122211122122221112211111112221112121121212122221111111111111111111111111", "positions_angstrom": [[2.609, 7.785, 8.094], [6.335, 7.86, 14.702], [5.663, 5.964, 8.311], [4.306, 8.141, 6.146], [8.296, 1.01, 5.983], [7.714, 2.974, 13.709], [9.402, 2.604, 10.929], [8.242, 5.737, 7.306], [5.286, 4.387, 8.245], [9.271, 2.425, 13.846], [10.488, 8.053, 6.26], [6.395, 3.799, 7.236], [5.539, 0.174, 14.82], [2.153, 3.563, 5.526], [5.105, 3.736, 9.722], [1.153, 9.738, 9.372], [3.649, 3.783, 10.648], [8.825, 5.439, 5.82], [1.258, 8.178, 8.918], [3.838, 4.085, 7.583], [5.335, 0.804, 10.319], [4.245, 4.658, 11.823], [0.274, 1.742, 5.816], [9.99, 3.382, 14.932], [2.14, 2.412, 18.17], [6.728, 1.001, 6.313], [0.624, 3.317, 6.06], [4.025, 0.237, 15.449], [9.258, 8.515, 11.003], [9.818, 1.07, 10.478], [6.477, 1.127, 7.941], [5.979, 0.054, 9.075], [7.877, 3.065, 10.907], [7.163, 9.608, 9.703], [3.378, 2.26, 11.153], [6.797, 8.0, 7.33], [1.095, 3.379, 9.128], [1.538, 8.068, 5.742], [9.853, 0.628, 8.01], [2.889, 5.972, 6.071], [6.051, 10.086, 5.889], [0.131, 7.779, 11.517], [1.455, 1.792, 9.114], [4.785, 4.361, 5.166], [5.465, 1.969, 12.719], [2.352, 4.201, 9.766], [7.719, 8.346, 10.551], [0.331, 0.634, 9.286], [9.567, 6.902, 5.522], [10.307, 3.636, 10.062], [9.348, 10.138, 15.418], [5.907, 7.522, 13.087], [9.976, 4.324, 5.49], [4.895, 9.647, 8.211], [7.15, 6.618, 8.123], [6.222, 2.207, 5.329], [1.044, 8.93, 12.261], [1.038, 7.291, 10.247], [7.487, 4.775, 5.057], [0.604, 3.731, 7.614], [3.409, 4.463, 6.049], [5.507, 8.925, 6.892], [6.265, 3.812, 5.615], [4.482, 1.186, 11.639], [6.286, 5.915, 13.257], [0.049, 7.833, 7.912], [10.001, 2.622, 12.459], [2.859, 7.511, 6.511], [7.638, 6.998, 9.63], [9.984, 9.557, 5.911], [9.49, 8.674, 14.826], [9.77, 0.587, 6.404], [9.192, 4.059, 21.782], [2.199, 9.31, 21.788], [7.442, 10.724, 22.267], [3.942, 1.664, 23.796], [9.534, 2.598, 17.836], [7.493, 1.337, 18.127], [2.189, 3.844, 19.688], [5.694, 2.811, 23.37], [2.19, 5.266, 18.208], [5.683, 5.244, 18.274], [3.947, 9.356, 23.747], [0.477, 1.199, 18.452], [4.263, 6.33, 16.229], [2.195, 6.588, 21.979], [7.445, 6.915, 23.791], [7.446, 2.54, 16.382], [7.444, 5.474, 22.266], [2.194, 4.061, 21.784], [0.436, 2.599, 19.996], [5.697, 4.057, 21.783], [3.943, 10.723, 22.27], [3.968, 7.956, 19.437], [9.194, 9.308, 21.785], [7.46, 6.417, 18.481], [0.445, 6.915, 23.793], [5.692, 1.337, 21.981], [7.444, 1.666, 23.792], [9.173, 10.636, 18.522], [0.366, 6.392, 18.29], [1.887, 7.789, 17.714], [9.193, 2.812, 23.367], [3.945, 4.106, 23.741], [2.636, 10.482, 14.638], [2.196, 8.06, 23.371], [2.194, 1.338, 21.98], [0.443, 1.666, 23.794], [3.946, 6.913, 23.792], [7.576, 2.667, 19.691], [10.439, 5.722, 16.336], [3.93, 5.217, 20.104], [0.444, 10.725, 22.27], [3.944, 5.474, 22.265], [9.158, 9.022, 19.69], [0.49, 7.908, 19.836], [5.68, 3.808, 19.712], [3.915, 6.328, 18.18], [7.438, 5.191, 20.168], [0.625, 10.444, 20.102], [5.923, 10.375, 17.912], [5.695, 8.06, 23.367], [2.194, 2.811, 23.369], [0.443, 9.356, 23.745], [5.777, 9.148, 19.612], [3.99, 10.465, 19.998], [0.398, 5.202, 20.067], [9.194, 1.335, 21.979], [2.181, 9.015, 19.655], [5.692, 9.309, 21.782], [6.214, 2.209, 14.761], [7.308, 10.45, 20.127], [5.695, 6.586, 21.977], [5.634, 2.322, 18.319], [7.442, 9.357, 23.742], [3.884, 2.729, 19.986], [7.444, 4.108, 23.743], [6.107, 7.825, 17.733], [0.441, 4.108, 23.74], [0.444, 5.476, 22.266], [9.195, 8.06, 23.37], [9.195, 6.587, 21.979], [7.38, 7.891, 19.942], [9.268, 3.72, 19.774], [9.223, 0.872, 14.355], [3.884, 1.358, 18.41], [10.514, 6.917, 14.534], [6.285, 3.934, 11.994], [9.013, 4.115, 16.44], [2.219, 10.361, 18.027], [4.024, 1.545, 16.348], [5.813, 5.685, 15.266], [4.321, 7.764, 13.008], [6.196, 9.151, 16.231], [1.873, 7.958, 14.741], [5.285, 3.855, 14.804], [10.313, 6.582, 12.528], [3.812, 10.37, 12.225], [6.787, 8.165, 11.907], [7.922, 10.219, 16.266], [7.55, 5.579, 16.256], [10.705, 10.406, 16.376], [9.149, 7.634, 18.144], [1.89, 9.213, 16.288], [2.773, 8.989, 13.116], [4.048, 9.312, 16.289], [9.066, 5.058, 18.272]]}, "run_times": ["melt and quench of 2 cells with the learned potential PET-MAD, 64 runs (167 atoms): 2,305 to 6,877 s each on 4 vCPUs (AMD EPYC, Intel Xeon).", "r²SCAN relaxation, 128 runs (167 atoms): 154 to 1,148 s each on 16 vCPUs (AMD EPYC, Intel Xeon).", "HSE06 single point, 4 runs (167 atoms): 559 to 958 s each on 16 vCPUs (AMD EPYC, Intel Xeon)."]}